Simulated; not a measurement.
{"formula": "MgSb3", "space_group": "Pmm2", "property": "Bader charges", "method": {"name": "r²SCAN+rVV10, with Bader's analysis of the density", "program": "our DFT code", "known_error": "In our tests on over 100 crystals, our DFT code's and VASP's mean charges of an element differed by 0.01 e in the median, and by about 0.3 e at most, in perchlorates, where our DFT code's match a calculation with all the electrons."}, "notes": ["Sites are numbered by element in the order of the structure's list, and are given only where an element's atoms differ by 0.05 e or more.", "A Bader charge is not an oxidation state: in a salt it's usually smaller, and in an alloy it also counts how the atoms share the space.", "Our own script averages the atoms' charges, and gives any maximum of the density on a bond between two like atoms of a non-metal or metalloid to those atoms.", "Electrons between the atoms, as in an electride, count as an atom's unless the density has a maximum there.", "The values leave out spin–orbit coupling."], "values": {"mean_charges_e": {"Mg": 1.55, "Sb": -0.52}, "charges_of_unlike_sites_e": {"Sb1": -0.59, "Sb2": -0.99, "Sb3": 0.03}, "mean_basin_volumes_Å3": {"Mg": 7.8, "Sb": 34.9}}, "structure": {"cell": {"a": 3.997, "b": 5.958, "c": 4.718}, "sites": [["Mg", "1a", 0, 0, 0], ["Sb", "1b", 0, 0.5, 0.0168], ["Sb", "1c", 0.5, 0, 0.49], ["Sb", "1d", 0.5, 0.5, 0.5926]], "relaxed_in": "r²SCAN+rVV10", "starting_structure": "a calculated one from the Alexandria database"}, "ground_state": {"method": "r²SCAN+rVV10", "program": "our DFT code", "energy_above_hull_meV_per_atom": 108, "magnetic_order": "none"}, "run_times": {"this_property": ["Our DFT code, r²SCAN+rVV10 single point with Bader charges (4 atoms, 1,936 k-points): 24 s on 16 vCPUs (Intel Xeon)."]}}